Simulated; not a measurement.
{"formula": "NaCoS2", "space_group": "P-3m1", "property": "orbital make-up of the electronic states", "method": {"name": "r²SCAN, with Löwdin's projections of the states", "program": "our DFT code", "known_error": "In our tests on 61 crystals, our DFT code and VASP agreed within 0.05 eV on a centre and 1 point on a share nine times in ten, but another choice of orbitals often changes a share by 10 to 60% of itself, and typically moves a centre by 0.1 eV, or by 0.3 for an early metal's d and 0.7 for a metal's p."}, "notes": ["Our DFT code projects the states on free atoms' orbitals, made orthogonal by Löwdin's method, and our own script averages over energy, so counts and shares are approximate.", "A shell's centre is the mean energy of the middle 80% of its filled states, over all its element's atoms, and its marks are the means around their 10% and 90% points. Its count includes its share of the bonds, so a formally empty shell has one too.", "Energies are from the valence-band top, and states are counted down to −12 eV, or −17 for S 3p. A shell may have gaps between its marks, so its centre is a mean and needn't be a level. Weight in a distant band can pull a mark far out, and the centre too.", "The shares of the highest filled and the lowest empty state are means over any states that are degenerate with them. Those within 0.3 eV can differ, since a flatter band nearby can outweigh that state.", "The rest of the states lies in shells that aren't named, such as most elements' outer s, or in no orbital, as between the atoms. Most metals' empty p shells aren't projected on, so their neighbours' counts and shares take in part of that weight.", "The remaining notes are on the crystal's structure and ground state.", "The gap in r²SCAN is typically 20 to 30% too narrow, by our tests."], "structure": {"cell": {"a": 3.425, "c": 6.354}, "sites": [["Na", "1a", 0, 0, 0], ["Co", "1b", 0, 0, 0.5], ["S", "2d", "1/3", "2/3", 0.3179]], "relaxed_in": "r²SCAN", "starting_structure": "a calculated one, made by putting other elements into a structure from the Materials Project or the Crystallography Open Database and relaxing it with the learned potential PET-OMat"}, "values": {"filled_shells": {"Co 3d": {"electrons_per_atom": 7.6, "centre_eV": -1.45, "lower_mark_eV": -3.8, "upper_mark_eV": -0.3}, "S 3p": {"electrons_per_atom": 4.8, "centre_eV": -3.17, "lower_mark_eV": -5.2, "upper_mark_eV": -0.6}}, "shares_within_0.3_eV_of_the_valence_band_top_percent": {"S 3p": 50, "Co 3d": 48, "the rest": 2}, "shares_within_0.3_eV_of_the_conduction_band_bottom_percent": {"Co 3d": 56, "S 3p": 29, "the rest": 14}, "shares_of_the_highest_filled_state_percent": {"Co 3d": 55, "S 3p": 44, "the rest": 1}, "shares_of_the_lowest_empty_state_percent": {"Co 3d": 62, "S 3p": 16, "the rest": 22}}, "ground_state": {"method": "r²SCAN", "program": "our DFT code", "energy_above_hull_meV_per_atom": 0, "magnetic_order": "none"}, "run_times": {"this_property": ["Our DFT code, r²SCAN single point with density of states (4 atoms, 324 k-points, 3,249-point k-mesh for the density of states): 9 s on 4 vCPUs (AMD EPYC)."]}}